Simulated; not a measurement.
{"property": "binding of a point defect to a dislocation", "host": "Si", "host_structure": "diamond-cubic", "dislocation": "perfect screw dislocation", "burgers_vector": "1/2⟨110⟩, 3.85 Å long", "line": "⟨110⟩", "form": "glide set, reconstructed with a double period, which in r²SCAN lies 0.08 eV/Å above the lowest form found", "defect": "Mn in place of Si", "series": ["Substitutes for Si, and its vacancy, at the perfect screw dislocation (glide set) in Si, by defect", "Mn in place of Si at the dislocations of Si, by dislocation", "Substitutional Mn at the perfect screw dislocation (glide set) in diamond-cubic elements, by host"], "definition": "The defect's energy in the perfect crystal less that at its best place found at the core, each over the same cell without it, so that a positive value means attraction. The defect is defined by the atoms added and removed, and may take any shape. The main value has the Fermi level at the middle of each method's own gap, and on each side the charge that HSE06 makes stable there, among those found. The cores' own bands keep their filling.", "cell": "A periodic cell of 576 atoms, 15.4 Å long along the line, has two straight dislocations of opposite sign. Each lies 19 Å from the nearest other, and the cell was strained to cancel its mean stress, except along the line. They were begun undissociated, and the cell is too small for widely split partials. One dislocation takes the defect.", "method": "Plane-wave PAW DFT in our DFT code, at 0 K, with no vibrations or spin–orbit coupling. Every run has a cutoff of 330 eV (the middle of its fade, and below the program's default for many elements) and Gaussian smearing of 0.01 eV. r²SCAN relaxed the structures, at its own lattice. The values in HSE06 and a dielectric-dependent r²SCAN hybrid (8.5% exact exchange, which is 1/ε∞ in r²SCAN) are single points on those. Each supercell's energy follows our DFT code's search for lower electronic states, magnetic ones included. The reference is a perfect supercell of 576 atoms with the same length along the line. Forces are under 0.02 eV/Å, at the k-point (¼, ¼, ¼). Charged cells have Kumagai and Oba's correction, with r²SCAN's static permittivity (a mean of 11.7), and the two cells are aligned by the potential at the atoms farthest from the cores. A charge counts only where our own test finds its carriers bound to the defect, and not spread through the cell or along a core. A carrier that only a hybrid's own relaxation would trap is missed.", "search": "At the core the learned potential PET-OMat made 63 relaxations, from unlike sites and from random leaps. At each charge of the main search another learned potential relaxed 43 starts. DFT relaxed 6 structures: the lowest of those and some sites picked for their strain or bonding. The perfect crystal was searched likewise, with 5 in DFT.", "known_errors": "This kind of calculation missed its small check against measurements. In Si, r²SCAN binds neutral O 44% and neutral B 90% more strongly than measured, and neutral Au 53% more weakly, though measurements average over sites. A weaker check of sites, mostly against images of nitride alloys, passed with 9 of 10: in eight cases in GaN, AlN and diamond (four from one experiment) r²SCAN puts the solute on the observed side of the core, as its size alone would, and in GaN it picks the dislocation that gathers more Al, but not the one that gathers more Mg. Binding energies in other hosts, and the charge levels, are unchecked. In 15 repeats, a cell with 1.8 times the atoms changed r²SCAN's binding by 0.025 eV (3%) on average, and by up to 0.08 eV (20%) for a charged dopant in GaAs. In 5, a longer line changed it by 0.016 eV (1%) on average. In 29 random cases, two searches from different seeds, one twice as wide and neither with exchanges of atoms, gave main values within 0.05 eV in 25. For a vacancy and an interstitial in SiC they differed by 0.6 and 0.7 eV (19 and 66%). In 6 cases the energy at some charge differed by over 0.1 eV, so the other charges and the levels are less sure. On 67 bindings in 14 semiconductors, r²SCAN in VASP differed by 0.024 eV (2%) on average, and at most by 0.18 eV (43%), for Cu in InP. That leaves out five in which VASP ended in another spin state, and those in which it gave no value. In 58 tests of r²SCAN, PBEsol and RPBE on small cells, these settings gave forces within 0.5% of those at 600 eV with the default cores.", "charge": {"at_the_core": 0, "in_the_perfect_crystal": 0}, "binding_energy_eV": {"r²SCAN": 1.38, "HSE06": 1.53, "dielectric-dependent r²SCAN hybrid": 1.46}, "agreement": "All find attraction. They span 0.15 eV, or 10% of their mean size.", "by_charge": {"+1": {"r²SCAN at the core": "not calculated", "r²SCAN in the perfect crystal": "4 Si at 2.42 Å, 2.0 μB"}, "0": {"r²SCAN at the core": "4 Si at 2.42–2.48 Å, 3.0 μB", "r²SCAN in the perfect crystal": "4 Si at 2.41 Å, 3.0 μB", "binding_eV": {"r²SCAN": 1.38, "HSE06": 1.53}}, "−1": {"r²SCAN at the core": "not calculated", "r²SCAN in the perfect crystal": "4 Si at 2.40–2.41 Å, 4.0 μB"}, "−2": {"r²SCAN at the core": "not calculated", "r²SCAN in the perfect crystal": "4 Si at 2.40 Å, 5.0 μB, and metastable, as freeing carriers to a band gains 0.11 eV"}}, "charge_levels": {"about": "Transitions between the charges that count, in eV above the perfect crystal's valence edge, so with no shallow, hydrogen-like ones. HSE06 has only the charges that r²SCAN makes stable in or near its gap, at the core or in the crystal. The core's are given only within the window in which the clean core stays neutral, as judged by the clean array's bands and by opening a bond to trap two carriers.", "r²SCAN": {"crystal's_gap": 0.77, "in_the_perfect_crystal": {"+1/0": 0.17, "0/−1": 0.51}, "window": [0.21, 0.57], "at_the_core": "none found", "binding_eV_with_the_Fermi_level_at_the_window's_ends": [1.38, 1.32]}, "HSE06": {"crystal's_gap": 1.15, "in_the_perfect_crystal": {"+1/0": 0.26, "0/−1": 0.61, "−1/−2": 1.0}, "window": [0.22, 0.95], "at_the_core": "none found", "binding_eV_with_the_Fermi_level_at_the_window's_ends": [1.48, 1.19]}}, "by_place": {"about": "r²SCAN's binding at each unlike place that it relaxed, with the charge 0 there and in the perfect crystal.", "columns": ["x from the core's middle (Å)", "y", "the clean site's volume (% over the crystal's)", "nearest atoms", "binding (eV)"], "rows": [[-2.6, -0.5, 4.8, "4 Si at 2.42–2.48 Å", 1.38], [0.4, -2.6, 4.9, "4 Si at 2.43–2.47 Å", 1.34], [0.5, -0.6, 4.5, "4 Si at 2.37–2.52 Å", 1.2], [0.8, -0.3, 4.7, "4 Si at 2.39–2.52 Å", 1.2], [-3.7, 0.5, -3.7, "5 Si at 2.33–2.83 Å", 0.89], [-9.3, -9.8, 0.1, "4 Si at 2.40–2.42 Å", 0.09, "between the dislocations"]]}, "structures_in_r²SCAN": {"about": "Of the main states. Atoms are given in Å from the guest, with z along the line, and at the core y normal to {111}. The crystal's nearest neighbours are 2.36 Å apart. A Löwdin charge depends on its basis, and suits only a comparison of the two places.", "clean_core": {"period_ang": 7.7, "in_7.70_ang_of_line": {"rings_of_3_4_5_or_7_atoms": {"5": 4, "7": 8}, "atoms_without_their_four_usual_neighbours": {}}, "shortest_and_longest_bonds_ang": {"Si–Si": [2.29, 2.52]}, "least_and_greatest_bond_angle_deg": [92, 126]}, "at_the_core": {"ang_from_the_core's_middle": 2.6, "clean_site's_Voronoi_volume_percent_over_the_crystal's": 4.8, "clean_site's_neighbours": {"Si": 4}, "electron's_potential_energy_at_the_clean_site_over_the_far_atoms'_eV": -0.12, "nearest_atoms": "4 Si at 2.42–2.48 Å", "ang_off_its_site": 0.27, "host_atoms_that_moved_over_0.3_bonds": 0, "Lowdin_charge_e": 0.85, "moment_added_to_the_cell_muB": 3.0, "guest's_Hirshfeld_moment_muB": 3.54, "atoms": ["Mn 0.00 0.00 0.00", "Si 1.80 1.11 -1.19", "Si -0.17 -2.24 0.92", "Si -1.31 0.72 1.93", "Si -1.31 1.03 -1.84", "Si 0.97 -2.89 -1.03", "Si 3.24 -0.04 0.38", "Si -0.32 0.16 -3.74", "Si -1.39 3.13 1.60", "Si -0.14 -2.16 -3.14", "Si -2.37 -3.04 0.59", "Si -3.51 0.15 -1.74", "Si 1.93 3.37 -0.70", "Si 3.22 -2.27 -0.48", "Si -0.36 0.07 4.02", "Si -3.56 0.07 2.08", "Si 1.81 1.07 -3.62"]}, "in_the_perfect_crystal": {"nearest_atoms": "4 Si at 2.41 Å", "ang_off_its_site": 0.03, "host_atoms_that_moved_over_0.3_bonds": 0, "Lowdin_charge_e": 0.85, "moment_added_to_the_cell_muB": 3.0, "guest's_Hirshfeld_moment_muB": 3.49, "relaxation_volume_from_the_cell's_pressure_ang3": 2.8, "atoms": ["Mn 0.00 0.00 0.00", "Si 0.04 2.40 -0.11", "Si 1.06 -0.88 1.97", "Si -2.25 -0.87 0.05", "Si 1.14 -0.74 -2.00", "Si -1.09 3.09 1.86", "Si 3.28 -0.03 1.88", "Si -3.29 -0.02 -1.91", "Si 1.10 -3.12 -1.92", "Si -0.02 -0.03 3.86", "Si 2.25 3.16 -0.04", "Si -3.36 -0.03 1.94", "Si 3.36 0.00 -1.97", "Si 0.00 0.00 -3.90", "Si -1.12 3.17 -1.99", "Si -2.24 -3.20 0.01", "Si 1.11 -3.21 1.94"]}}, "run_times": ["r²SCAN relaxation of the host alone in the dipole's cell, with a search for lower electronic states, in our DFT code (576 atoms): 301 s on 32 vCPUs (AMD EPYC).", "a search of a defect's sites and shapes, with the learned potential PET-OMat, 2 runs (576 atoms): 196 to 279 s each on 16 vCPUs (AMD EPYC, Intel Xeon).", "r²SCAN relaxation of the defect in the dipole's cell, with a search for lower electronic states, in our DFT code, 6 runs (576 atoms): 47 to 51 s each on one H100.", "relaxations with a learned potential, and not DFT, 5 runs (576 atoms): 4 to 12 s each on one shared H100.", "HSE06 single point of the defect in the dipole's cell, with a search for lower electronic states, in our DFT code (576 atoms): 129 s on one H100.", "HSE06 single point of the host alone in the dipole's cell, with a search for lower electronic states, in our DFT code (576 atoms): 44 s on one H200.", "r²SCAN relaxation of carriers that the clean core traps, in the dipole's cell, with a search for lower electronic states, in our DFT code, 2 runs (576 atoms): 362 to 719 s each on 32 vCPUs (AMD EPYC).", "dielectric-dependent r²SCAN hybrid single point of the defect in the dipole's cell, with a search for lower electronic states, in our DFT code (576 atoms): 150 s on one H100.", "dielectric-dependent r²SCAN hybrid single point of the host alone in the dipole's cell, with a search for lower electronic states, in our DFT code (576 atoms): 59 s on one H200.", "r²SCAN relaxation of the host alone in the perfect supercell, with a search for lower electronic states, in our DFT code (576 atoms): 321 s on 32 vCPUs (AMD EPYC).", "r²SCAN relaxation of the defect in the perfect supercell, with a search for lower electronic states, in our DFT code, 2 runs (576 atoms): 1,828 to 3,883 s each on 32 vCPUs (Intel Xeon).", "r²SCAN relaxation of the defect in the perfect supercell, with a search for lower electronic states, in our DFT code, 3 runs (576 atoms): 46 to 98 s each on one H100.", "HSE06 single point of the defect in the perfect supercell, with a search for lower electronic states, in our DFT code, 4 runs (576 atoms): 85 to 153 s each on one H100.", "HSE06 single point of the host alone in the perfect supercell, with a search for lower electronic states, in our DFT code (576 atoms): 47 s on one H100.", "dielectric-dependent r²SCAN hybrid single point of the defect in the perfect supercell, with a search for lower electronic states, in our DFT code (576 atoms): 96 s on one H100.", "dielectric-dependent r²SCAN hybrid single point of the host alone in the perfect supercell, with a search for lower electronic states, in our DFT code (576 atoms): 56 s on one H200."]}